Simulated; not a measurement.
{"formula": "Ca3Ir4Si4", "space_group": "Immm", "property": "optical response and colour of a metal", "method": {"name": "r²SCAN", "program": "dft", "known_error": "In our tests on 21 metals, its reflectance near 633 nm missed the measured one by 4 percentage points in the median, but by 19 to 28 in copper, TiN and AuAl₂, and in an earlier test by 38 in VN."}, "notes": ["The spectrum is that of independent particles, without local fields or spin–orbit coupling. The free electrons' damping isn't calculated, but taken as 0.1 eV. The transitions between bands are smeared by 0.1 eV, and their lifetimes, which would smooth peaks and dips, are left out.", "A reflectance is a flat surface's at normal incidence, and the colour is that of its mirror reflection in daylight. They and ε are means over polarisations. The film is free-standing and has that mean ε, and the sunlight is AM1.5G. The sphere is far smaller than the wavelength, and a value for a range is a mean over photon energy.", "The lowest plasmon is taken as the first energy at which ε₁ rises through zero with an ε₂ under 2, or under 5 if that zero is sharp. The strongest peak of energy loss can lie far higher. Over 8 eV ε₁ often grazes zero, so the plasmon can be many eV wide, and another zero could have counted. Its energy hasn't been tested against measurement."], "structure": {"cell": {"a": 3.982, "b": 4.212, "c": 24.267}, "sites": [["Ca", "2a", 0, 0, 0], ["Ca", "4j", 0.5, 0, 0.1445], ["Ir", "4i", 0, 0, 0.2491], ["Ir", "4j", 0.5, 0, 0.4003], ["Si", "4i", 0, 0, 0.4503], ["Si", "4j", 0.5, 0, 0.3017]], "relaxed_in": "r²SCAN", "starting_structure": "a calculated one from the Alexandria database"}, "values": {"unscreened_plasma_energy_of_free_electrons_eV": 3.68, "least_unscreened_plasma_energy_over_polarisations_eV": 2.37, "polarisation_of_plasmon_and_onset": "along a", "lowest_plasmon_eV": 17.93, "interband_onset_eV": null, "reflectance_percent": {"450 nm": 49, "550 nm": 56, "633 nm": 53, "650 nm": 54}, "permittivity_at_633_nm": {"ε1": 0.1, "ε2": 17}, "interband_ε2": {"0.5 eV": 47, "0.75 eV": 48, "1 eV": 31, "1.25 eV": 24, "1.5 eV": 20, "2 eV": 17, "3 eV": 11, "5 eV": 5.9}, "colour_CIELAB": {"L*": 79, "a*": -4, "b*": 5, "C*": 6}, "sunlight_absorbed_by_an_opaque_piece_percent": 43, "daylight_through_a_10_nm_film_percent": 27, "width_of_hyperbolic_range_eV": 0.13, "absorption_of_a_small_sphere_in_water_um2_per_um3": {"400 to 700 nm": 19, "700 to 1350 nm": 5.3}, "mean_interband_ε2_from_800_to_2500_nm": 34}, "ground_state": {"method": "r²SCAN", "program": "dft", "energy_above_hull_meV_per_atom": 75, "magnetic_order": "none"}, "notes_on_the_results": {"notes": ["The free electrons' plasma energy is 3.68 eV (5.1 along a, 2.9 along b and 2.4 along c). The plasmon is given for light polarised along a, where the crystal conducts best. That polarisation's ε₁ first rises through zero at 1.66 eV, but with an ε₂ of 16 that is too damped to count as a plasmon. The lowest zero that is sharp, or has little loss, is the plasmon at 17.93 eV.", "For light polarised along a, the ε₂ of the transitions between bands is already over 1 at 0.3 eV, the lowest energy that is looked at, so no onset is given. A clear window, in which it stays under 1 just above the plasmon, is looked for only where the plasmon lies under 5 eV.", "At 633 nm, by axis, ε is 2.7 + 19i along a, 7.6 + 16i along b and −10 + 17i along c. Depending on the polarisation, it reflects 51% along a, 44% along b and 65% along c, a contrast of 21 points.", "The absorption of a small sphere of it in water has no strong, clear peak between 0.5 and 5 eV, but rises to 63 μm² per μm³ by 5 eV. The sphere's plasmon needs ε₁ near −3.5 and a small ε₂.", "From 0.35 eV to 0.48 eV the crystal is hyperbolic: ε₁ is negative for one polarisation and positive for another, and in both larger in size than ε₂. The loss matters least at 0.40 eV, where ε is −148 + 96i along a, −30 + 33i along b and 68 + 58i along c. Its lower end is set by the positive ε₁, and just beyond it ε is 53 + 53i along c. Its upper end is set by the positive ε₁, and just beyond it ε is 76 + 77i along c.", "The remaining notes are on the crystal's structure and ground state.", "The crystal lies 75 meV per atom above another structure of this formula, a measured one (COD 1532208) in space group I-43m."]}, "run_times": {"this_property": ["r²SCAN single point with independent-particle optics (11 atoms, 288 k-points, 155 bands, k·p interpolation between the k-points): 2.3 min on 4 vCPUs (AMD EPYC)."]}}